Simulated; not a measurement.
{"formula": "Hf2NiAs", "space_group": "P2_1/m", "property": "orbital make-up of the electronic states", "method": {"name": "r²SCAN, with Löwdin's projections of the states", "program": "our DFT code", "known_error": "In our tests on 61 crystals, our DFT code and VASP agreed within 0.05 eV on a centre and 1 point on a share nine times in ten, but another choice of orbitals often changes a share by 10 to 60% of itself, and typically moves a centre by 0.1 eV, or by 0.3 for an early metal's d and 0.7 for a metal's p."}, "notes": ["Our DFT code projects the states on free atoms' orbitals, made orthogonal by Löwdin's method, and our own script averages over energy, so counts and shares are approximate.", "A shell's centre is the mean energy of the middle 80% of its filled states, over all its element's atoms, and its marks are the means around their 10% and 90% points. Its count includes its share of the bonds, so a formally empty shell has one too.", "Energies are from the Fermi level, and states are counted down to −12 eV, or −17 for Hf 5d, As 4s and As 4p. A shell may have gaps between its marks, so its centre is a mean and needn't be a level. Weight in a distant band can pull a mark far out, and the centre too.", "Densities of states are of both spins, and are converged to about 5%, except beside narrow peaks and in dips. Those at the Fermi level are averaged over about 0.1 eV, so beside a steep edge they take in its tail.", "The rest of the states lies in shells that aren't named, such as most elements' outer s, or in no orbital, as between the atoms. Most metals' empty p shells aren't projected on, so their neighbours' counts and shares take in part of that weight.", "These states are calculated without spin–orbit coupling, which would split Hf 5d."], "values": {"filled_shells": {"Hf 5d": {"electrons_per_atom": 3.1, "centre_eV": -2.43, "lower_mark_eV": -6.6, "upper_mark_eV": -0.4}, "Ni 3d": {"electrons_per_atom": 8.7, "centre_eV": -2.48, "lower_mark_eV": -3.7, "upper_mark_eV": -1.3}, "As 4s": {"electrons_per_atom": 1.5, "centre_eV": -12.41, "lower_mark_eV": -13.0, "upper_mark_eV": -8.1}, "As 4p": {"electrons_per_atom": 3.8, "centre_eV": -4.52, "lower_mark_eV": -6.5, "upper_mark_eV": -1.6}}, "states_at_the_fermi_level_per_eV_per_atom": 0.54, "mean_states_per_eV_per_atom_in_ranges_from_the_fermi_level": {"−1.5 to 0 eV": 0.67, "−0.3 to 0 eV": 0.54, "0 to 0.3 eV": 0.63, "0 to 1.5 eV": 0.5}, "shares_at_the_fermi_level_percent": {"Hf 5d": 65, "Ni 3d": 22, "As 4p": 3, "the rest": 9}, "states_at_the_fermi_level_per_eV_per_atom_of_its_element": {"Hf 5d": 0.7, "Ni 3d": 0.48, "As 4s": 0.009, "As 4p": 0.071}}, "structure": {"cell": {"a": 5.253, "b": 3.65, "c": 7.534, "beta": 109.27}, "sites": [["Hf", "2e", 0.2044, 0.25, 0.42], ["Hf", "2e", 0.7301, 0.25, 0.934], ["Ni", "2e", 0.1362, 0.25, 0.7959], ["As", "2e", 0.6339, 0.25, 0.2915]], "relaxed_in": "r²SCAN", "starting_structure": "a calculated one, made by putting other elements into a structure from the Materials Project or the Crystallography Open Database and relaxing it with the learned potential PET-OMat"}, "ground_state": {"method": "r²SCAN", "program": "our DFT code", "energy_above_hull_meV_per_atom": 0, "magnetic_order": "none"}, "notes_on_the_results": {"notes": ["Within 1.5 eV of the Fermi level the density of states, per eV and atom and averaged over about 0.1 eV, is highest (0.90) at −0.65 eV. Within 1.5 eV of the Fermi level it is lowest (0.32) at the upper end of that range."]}, "run_times": {"this_property": ["Our DFT code, r²SCAN single point with density of states (8 atoms, 350 k-points, 2,106-point k-mesh for the density of states): 42 s on 16 vCPUs (AMD EPYC)."]}}